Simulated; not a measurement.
{"formula": "Ni5Zn4In", "space_group": "P4/mmm", "property": "orbital make-up of the electronic states", "method": {"name": "r²SCAN, with Löwdin's projections of the states", "program": "our DFT code", "known_error": "In our tests on 61 crystals, our DFT code and VASP agreed within 0.05 eV on a centre and 1 point on a share nine times in ten, but another choice of orbitals often changes a share by 10 to 60% of itself, and typically moves a centre by 0.1 eV, or by 0.3 for an early metal's d and 0.7 for a metal's p."}, "notes": ["Our DFT code projects the states on free atoms' orbitals, made orthogonal by Löwdin's method, and our own script averages over energy, so counts and shares are approximate.", "A shell's centre is the mean energy of the middle 80% of its filled states, over all its element's atoms, and its marks are the means around their 10% and 90% points. Its count includes its share of the bonds, so a formally empty shell has one too.", "In our tests against measurement (in arXiv:1505.05245 and arXiv:2007.11150), r²SCAN put the d states of Zn and Cd 1.6 to 3.2 eV too high.", "Energies are from the Fermi level, and states are counted down to −12 eV, or −17 for Zn 3d, In 5s and In 5p. A shell may have gaps between its marks, so its centre is a mean and needn't be a level. Weight in a distant band can pull a mark far out, and the centre too.", "Densities of states are of both spins, and are converged to about 5%, except beside narrow peaks and in dips. Those at the Fermi level are averaged over about 0.1 eV, so beside a steep edge they take in its tail.", "The rest of the states lies in shells that aren't named, such as most elements' outer s, or in no orbital, as between the atoms. Most metals' empty p shells aren't projected on, so their neighbours' counts and shares take in part of that weight.", "These states are calculated without spin–orbit coupling, which would split In 5p."], "structure": {"cell": {"a": 2.894, "c": 14.658}, "sites": [["Ni", "1a", 0, 0, 0], ["Ni", "2g", 0, 0, 0.1887], ["Ni", "2g", 0, 0, 0.3793], ["Zn", "2h", 0.5, 0.5, 0.0947], ["Zn", "2h", 0.5, 0.5, 0.2848], ["In", "1d", 0.5, 0.5, 0.5]], "relaxed_in": "r²SCAN", "starting_structure": "a calculated one from the Alexandria database"}, "values": {"filled_shells": {"Ni 3d": {"electrons_per_atom": 9.1, "centre_eV": -1.78, "lower_mark_eV": -3.3, "upper_mark_eV": -0.9}, "Zn 3d": {"electrons_per_atom": 10.0, "centre_eV": -7.41, "lower_mark_eV": -7.9, "upper_mark_eV": -6.8}, "In 5s": {"electrons_per_atom": 1.1, "centre_eV": -6.9, "lower_mark_eV": -10.3, "upper_mark_eV": -3.5}, "In 5p": {"electrons_per_atom": 2.6, "centre_eV": -4.29, "lower_mark_eV": -8.6, "upper_mark_eV": -1.1}}, "states_at_the_fermi_level_per_eV_per_atom": 0.55, "mean_states_per_eV_per_atom_in_ranges_from_the_fermi_level": {"−1.5 to 0 eV": 1.35, "−0.3 to 0 eV": 0.55, "0 to 0.3 eV": 0.42, "0 to 1.5 eV": 0.34}, "shares_at_the_fermi_level_percent": {"Ni 3d": 65, "In 5p": 5, "In 5s": 1, "Zn 3d": 1, "the rest": 27}, "states_at_the_fermi_level_per_eV_per_atom_of_its_element": {"Ni 3d": 0.73, "Zn 3d": 0.012, "In 5s": 0.051, "In 5p": 0.3}}, "ground_state": {"method": "r²SCAN", "program": "our DFT code", "energy_above_hull_meV_per_atom": 42, "magnetic_order": "none"}, "notes_on_the_results": {"notes": ["Within 1.5 eV of the Fermi level the density of states, per eV and atom and averaged over about 0.1 eV, is highest (3.72) at −1.20 eV. It stays above half of that from −1.88 to −1.02 eV, which reaches beyond those 1.5 eV. Within 1.5 eV of the Fermi level it is lowest (0.23) at the upper end of that range."]}, "run_times": {"this_property": ["Our DFT code, r²SCAN single point with density of states (10 atoms, 432 k-points, 2,645-point k-mesh for the density of states): 24 s on 16 vCPUs (AMD EPYC)."]}}